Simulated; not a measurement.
{"formula": "SrAlGe", "space_group": "P6_3/mmc", "property": "Bader charges", "method": {"name": "r²SCAN, with Bader's analysis of the density", "program": "our DFT code", "known_error": "In our tests on over 100 crystals, our DFT code's and VASP's mean charges of an element differed by 0.01 e in the median, and by about 0.3 e at most, in perchlorates, where our DFT code's match a calculation with all the electrons."}, "notes": ["Sites are numbered by element in the order of the structure's list, and are given only where an element's atoms differ by 0.05 e or more.", "A Bader charge is not an oxidation state: in a salt it's usually smaller, and in an alloy it also counts how the atoms share the space.", "Our own script averages the atoms' charges, and gives any maximum of the density on a bond between two like atoms of a non-metal or metalloid to those atoms.", "Electrons between the atoms, as in an electride, count as an atom's unless the density has a maximum there."], "values": {"mean_charges_e": {"Sr": 1.33, "Al": 0.99, "Ge": -2.32}, "charges_of_unlike_sites_e": {"Sr1": 1.36, "Sr2": 1.3}, "mean_basin_volumes_Å3": {"Sr": 20.5, "Al": 16.4, "Ge": 39.5}}, "structure": {"cell": {"a": 4.289, "c": 19.204}, "sites": [["Sr", "2a", 0, 0, 0], ["Sr", "2b", 0, 0, 0.25], ["Al", "4f", "1/3", "2/3", 0.137], ["Ge", "4f", "1/3", "2/3", 0.6146]], "relaxed_in": "r²SCAN", "starting_structure": "a calculated one from the Alexandria database"}, "ground_state": {"method": "r²SCAN", "program": "our DFT code", "energy_above_hull_meV_per_atom": 0, "magnetic_order": "none"}, "run_times": {"this_property": ["Our DFT code, r²SCAN single point with Bader charges (12 atoms, 432 k-points): 23 s on 4 vCPUs (AMD EPYC)."]}}